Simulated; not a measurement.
{"formula": "Ni2ZrIn", "space_group": "Fm-3m", "property": "orbital make-up of the electronic states", "method": {"name": "r²SCAN, with Löwdin's projections of the states", "program": "our DFT code", "known_error": "In our tests on 61 crystals, our DFT code and VASP agreed within 0.05 eV on a centre and 1 point on a share nine times in ten, but another choice of orbitals often changes a share by 10 to 60% of itself, and typically moves a centre by 0.1 eV, or by 0.3 for an early metal's d and 0.7 for a metal's p."}, "notes": ["Our DFT code projects the states on free atoms' orbitals, made orthogonal by Löwdin's method, and our own script averages over energy, so counts and shares are approximate.", "A shell's centre is the mean energy of the middle 80% of its filled states, over all its element's atoms, and its marks are the means around their 10% and 90% points. Its count includes its share of the bonds, so a formally empty shell has one too.", "Energies are from the Fermi level, and states are counted down to −12 eV, or −17 for Zr 4d, In 5s and In 5p. A shell may have gaps between its marks, so its centre is a mean and needn't be a level. Weight in a distant band can pull a mark far out, and the centre too.", "Densities of states are of both spins, and are converged to about 5%, except beside narrow peaks and in dips. Those at the Fermi level are averaged over about 0.1 eV, so beside a steep edge they take in its tail.", "The rest of the states lies in shells that aren't named, such as most elements' outer s, or in no orbital, as between the atoms. Most metals' empty p shells aren't projected on, so their neighbours' counts and shares take in part of that weight.", "These states are calculated without spin–orbit coupling, which would split In 5p."], "values": {"filled_shells": {"Ni 3d": {"electrons_per_atom": 8.9, "centre_eV": -1.94, "lower_mark_eV": -3.0, "upper_mark_eV": -0.9}, "Zr 4d": {"electrons_per_atom": 3.2, "centre_eV": -2.65, "lower_mark_eV": -5.4, "upper_mark_eV": -0.6}, "In 5s": {"electrons_per_atom": 1.2, "centre_eV": -6.8, "lower_mark_eV": -8.3, "upper_mark_eV": -3.3}, "In 5p": {"electrons_per_atom": 2.6, "centre_eV": -3.21, "lower_mark_eV": -5.4, "upper_mark_eV": -0.8}}, "states_at_the_fermi_level_per_eV_per_atom": 0.8, "mean_states_per_eV_per_atom_in_ranges_from_the_fermi_level": {"−1.5 to 0 eV": 0.92, "−0.3 to 0 eV": 0.72, "0 to 0.3 eV": 0.74, "0 to 1.5 eV": 0.42}, "shares_at_the_fermi_level_percent": {"Ni 3d": 52, "Zr 4d": 28, "In 5p": 12, "In 5s": 1, "the rest": 6}, "states_at_the_fermi_level_per_eV_per_atom_of_its_element": {"Ni 3d": 0.84, "Zr 4d": 0.91, "In 5s": 0.023, "In 5p": 0.4}}, "structure": {"cell": {"a": 6.269}, "sites": [["Ni", "8c", 0.25, 0.25, 0.25], ["Zr", "4a", 0, 0, 0], ["In", "4b", 0.5, 0.5, 0.5]], "relaxed_in": "r²SCAN", "starting_structure": "a calculated one from the Materials Project"}, "ground_state": {"method": "r²SCAN", "program": "our DFT code", "energy_above_hull_meV_per_atom": 1, "magnetic_order": "none"}, "notes_on_the_results": {"notes": ["Within 1.5 eV of the Fermi level the density of states, per eV and atom and averaged over about 0.1 eV, is highest (3.18) at the lower end of that range. Within 1.5 eV of the Fermi level it is lowest (0.16) at −0.95 eV."]}, "run_times": {"this_property": ["Our DFT code, r²SCAN single point with density of states (4 atoms, 10×10×10 k-mesh, 18×18×18 k-mesh for the density of states): 20 s on 4 vCPUs (AMD EPYC)."]}}